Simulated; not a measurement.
{"formula": "Cs2Bi2MnS5", "space_group": "Pnma", "property": "magnetic ordering temperature, exchange couplings and magnons", "method": {"name": "r²SCAN linear response, with a classical Monte Carlo", "program": "The DFT code and UppASD 6.0.2", "known_error": "On insulators it came within a fifth of the measured ordering temperature for 10 of 16 in our first test, but within a quarter for only 3 of 11 in a second, where it gave 0.5 to 5 times the measured one."}, "notes": ["The spins are turned slightly, with all the electrons free to relax, and the energy is mapped on E = −Σ J e·e over pairs of unit vectors, so a positive J favours parallel spins.", "The response is on a k-mesh of 3 points, with 812 empty bands and a smearing of 0.05 eV.", "The Curie–Weiss temperature is much rougher than an ordering temperature, and can have the wrong sign where couplings compete.", "A coupling's neighbours are the number of such pairs that an atom of its first site has, on average.", "With the same couplings, quantum spins S would have mean-field and Curie–Weiss temperatures (S + 1)/S times as large as these classical ones.", "For Cr, Mn, Fe and Ni, r²SCAN's couplings are about 1.1 to 1.7 times too strong (judging by Alaei et al., arXiv:2504.15764). Classical spins order too low, which partly hides that in the temperature.", "The values leave out spin–orbit coupling.", "The remaining notes are on the crystal's structure and ground state.", "Without spin–orbit coupling, the gap in r²SCAN+rVV10 of a compound of Pb, Bi or Po can be far wider than the real one, as it is in PbTe and Bi₂Te₃.", "With spin–orbit coupling a gap in r²SCAN+rVV10 is usually too narrow, so it needn't be nearer the real one than the gap without.", "r²SCAN+rVV10 can choose the wrong magnetic order, or give one to a crystal that really has none."], "caution": "Some of these results are doubtful; see the notes after them.", "values": {"neel_temperature_K": null, "mean_field_temperature_K": 231, "curie_weiss_temperature_K": -230, "model_keeps_the_order": true, "magnon_bandwidth_meV": 24, "fastest_magnon_speed_km_per_s": 14, "mean_spins_with_what_they_induce_μB": {"Mn": 4.91}, "chief_couplings": [{"pair": "Mn–Mn", "distance_Å": 4.12, "neighbours": 2, "spins": "opposed", "J_meV": -29.8}, {"pair": "Mn–Mn", "distance_Å": 8.24, "neighbours": 2, "spins": "parallel", "J_meV": 0.04}, {"pair": "Mn–Mn", "distance_Å": 8.71, "neighbours": 2, "spins": "half opposed", "J_meV": {"from": -0.04, "to": -0.01}}]}, "structure": {"cell": {"a": 15.835, "b": 4.121, "c": 18.28}, "sites": [["Cs", "4c", 0.0069, 0.25, 0.1233], ["Cs", "4c", 0.4626, 0.25, 0.8831], ["Bi", "4c", 0.2529, 0.25, 0.5169], ["Bi", "4c", 0.2923, 0.25, 0.1973], ["Mn", "4c", 0.2083, 0.25, 0.8549], ["S", "4c", 0.1067, 0.25, 0.7557], ["S", "4c", 0.139, 0.25, 0.9722], ["S", "4c", 0.2123, 0.25, 0.3446], ["S", "4c", 0.3186, 0.25, 0.6491], ["S", "4c", 0.3652, 0.25, 0.0616]], "relaxed_in": "r²SCAN+rVV10", "starting_structure": "a calculated one from the Materials Project"}, "ground_state": {"method": "r²SCAN+rVV10", "program": "dft", "energy_above_hull_meV_per_atom": 1, "magnetic_order": "antiferromagnetic"}, "notes_on_the_results": {"notes": ["In this calculation it is an insulator. Its k-mesh is coarser than usual, since the response on the usual one is too large for what a run is given here, so the couplings are less well converged.", "All of one atom's couplings add up to: Mn +59.6 meV. In such a sum each counts as positive where it favours this order. The model fades them out between 7 and 14 Å, and each sum is of the faded ones, though the chief couplings are given whole. In the model, parallel spins lie 60 meV per spin above this order, with the structure held.", "This order isn't quite stable in the model, but cooling it in UppASD finds nothing that is lower by a thousandth of its energy.", "In a classical Monte Carlo (UppASD) it orders at 5.4 K, against 231 K in mean field. Its couplings of over a twentieth of the strongest join the spins only into chains. The Monte Carlo's figure then rests on what little holds the order together, and on the shape of the sample that was simulated, so it isn't given as a value. Whether and where the real crystal orders would also depend on quantum fluctuations and on the anisotropy, which is left out.", "The magnons are from linear spin-wave theory without anisotropy. The long waves' speed in the slowest direction couldn't be settled.", "The remaining notes are on the crystal's structure and ground state.", "The ground state's band edges weren't searched for again with spin–orbit coupling, so its gap with that may be too wide."]}, "run_times": {"this_property": ["r²SCAN single point (80 atoms, 10 k-points, spin-polarised, light settings): 44 s on 16 vCPUs (AMD EPYC).", "r²SCAN single point with exchange couplings, out of memory, 2 runs (80 atoms, spin-polarised): 5 s (10 k-points) and 5 s (6 k-points) on 32 vCPUs (Intel Xeon).", "r²SCAN single point with exchange couplings (80 atoms, 3 k-points, spin-polarised): 11 min on 32 vCPUs (Intel Xeon).", "UppASD, classical Heisenberg Monte Carlo temperature scan with the model's ground state and spin waves (8 spins and 32 couplings per cell, supercells of some thousands of spins): 48 s on 16 vCPUs (AMD EPYC).", "Together these used 6.5 vCPU-hours."]}}